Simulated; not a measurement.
{"formula": "K2Sn(NH2)6", "space_group": "R-3", "property": "surface energy and band edges", "of": {"face": "(1 1 -2 0)", "termination": "H, with H at 0.58 Å, H at 0.70 Å, N at 0.79 Å, H at 1.01 Å, H at 1.53 Å, 2 N at 1.67 Å and H at 2.43 Å beneath it as cut"}, "method": {"name": "r²SCAN on a slab, with HSE06 for the band edges that are marked so", "program": "dft", "known_error": "In our tests on ten faces, ionisation energies were on average 0.4 eV off in HSE06 and 0.8 in r²SCAN, and up to 1.1 and 1.7 too low (MgO), and seven faces' affinities 0.3 and 0.4 eV off on average, and up to 0.9 and 1.2; the surface energy is untested."}, "notes": ["The band edges are the crystal's own, and leave out the face's states in the gap.", "The cut isn't flat, but goes round some atoms.", "The cut breaks 5.5 K–N (2.93 Å) bonds per nm², for the two new faces together.", "The slab is bare and stoichiometric. A learned potential (PET-OMat) chose its cut and starting positions, from which r²SCAN relaxed it, with its middle held. A reconstruction may have been missed.", "The values leave out spin–orbit coupling.", "The remaining notes are on the crystal's structure and ground state.", "The gap in r²SCAN is typically 20 to 30% too narrow, by our tests."], "caution": "Some of these results are doubtful; see the notes after them.", "values": {"surface_energy_J_per_m2": 0.13, "ionisation_energy_eV": 4.78, "electron_affinity_eV": 1.82, "ionisation_energy_hse06_eV": 5.38, "electron_affinity_hse06_eV": 1.55, "gap_at_face_eV": 2.75, "filled_surface_states_above_valence_top_eV": 0.21, "tensile_surface_stress_averaged_over_directions_N_per_m": 0.1, "outer_atoms_move_out_from_slab_middle_A": {"H": -0.15}}, "structure": {"cell": {"a": 6.317, "c": 20.026}, "sites": [["K", "6c", 0, 0, 0.178], ["Sn", "3a", 0, 0, 0], ["N", "18f", 0.003, 0.2795, 0.0657], ["H", "18f", 0.0421, 0.7636, 0.2957], ["H", "18f", 0.0692, 0.5534, 0.2584]], "relaxed_in": "r²SCAN", "starting_structure": "a calculated one from the Materials Project", "slab": {"atoms": 126, "thickness_A": 18.9, "surface_cell": {"a": 7.61, "b": 9.89, "gamma": 76.2}}}, "ground_state": {"method": "r²SCAN", "program": "dft", "energy_above_hull_meV_per_atom": 0, "magnetic_order": "none"}, "notes_on_the_results": {"notes": ["The face is weakly bound and r²SCAN lacks long-range dispersion forces, so its surface energy may be too low."]}, "run_times": {"this_property": ["The learned potential PET-OMat, first guess at the structure, which DFT may not use (21 atoms): 13 s on 4 vCPUs (AMD EPYC).", "The learned potential PET-OMat, screening and relaxations of candidate slabs, 4 runs: from 3.1 min (at most 128 atoms, 1 face) to 17 min (at most 128 atoms, 12 faces) on 16 vCPUs (AMD EPYC), summing to 31 min.", "r²SCAN relaxation in a fixed cell, 6 runs (cell with vacuum): from 13 s (42 atoms, 9 k-points, 5 steps) to 50 s (126 atoms, 6 k-points, 8 steps) on 16 vCPUs (AMD EPYC), summing to 2.5 min.", "r²SCAN single point, 8 runs: from 7 s (21 atoms, 72 k-points) to 32 s (126 atoms, 9 k-points, cell with vacuum) on 16 vCPUs (AMD EPYC), summing to 2.2 min.", "r²SCAN single point, 4 runs: from 9 s (21 atoms, 4×4×4 k-mesh) to 17 s (42 atoms, 4 k-points, cell with vacuum) on 4 vCPUs (AMD EPYC), summing to 55 s.", "r²SCAN single point with band energies, 3 runs (cell with vacuum): from 28 s (63 atoms, 12 k-points, bands at 20 k-points) to 57 s (126 atoms, 9 k-points, bands at 17 k-points) on 16 vCPUs (AMD EPYC), summing to 2.3 min.", "r²SCAN single point with band energies, 2 runs (21 atoms, bands at 1 k-point): 7 s (36 k-points) and 8 s (50 k-points) on 4 vCPUs (AMD EPYC).", "HSE06 single point, 4 runs: from 7 s (21 atoms, 50 k-points) to 73 s (84 atoms, 4 k-points, cell with vacuum) on 16 vCPUs, summing to 2.0 min.", "Together these used 11 vCPU-hours.", "These runs were for 3 cuts of its faces together."]}}